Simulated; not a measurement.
{"formula": "TlBi2NiO6", "space_group": "R3", "property": "Bader charges", "method": {"name": "r²SCAN+U (U = 2.4 eV on Ni), with Bader's analysis of the density", "program": "our DFT code", "known_error": "In our tests on over 100 crystals, our DFT code's and VASP's mean charges of an element differed by 0.01 e in the median, and by about 0.3 e at most, in perchlorates, where our DFT code's match a calculation with all the electrons."}, "notes": ["Sites are numbered by element in the order of the structure's list, and are given only where an element's atoms differ by 0.05 e or more.", "A Bader charge is not an oxidation state: in a salt it's usually smaller, and in an alloy it also counts how the atoms share the space.", "Our own script averages the atoms' charges, and gives any maximum of the density on a bond between two like atoms of a non-metal or metalloid to those atoms.", "The values leave out spin–orbit coupling.", "The remaining notes are on the crystal's structure and ground state.", "In our tests on oxides of divalent Mn or Ni, the gap in r²SCAN with a U was mostly too narrow, by up to 1.8 eV.", "r²SCAN+U can choose the wrong magnetic order, or give one to a crystal that really has none."], "values": {"mean_charges_e": {"Tl": 1.55, "Bi": 2.04, "Ni": 1.35, "O": -1.16}, "charges_of_unlike_sites_e": {"Bi1": 2.12, "Bi2": 1.97, "O1": -1.14, "O2": -1.19}, "mean_basin_volumes_Å3": {"Tl": 16.1, "Bi": 17.4, "Ni": 9.3, "O": 13.1}}, "structure": {"cell": {"a": 5.719, "c": 14.714}, "sites": [["Tl", "3a", 0, 0, 0], ["Bi", "3a", 0, 0, 0.2169], ["Bi", "3a", 0, 0, 0.7295], ["Ni", "3a", 0, 0, 0.5139], ["O", "9b", 0.0135, 0.2838, 0.6101], ["O", "9b", 0.0189, 0.6177, 0.7831]], "relaxed_in": "r²SCAN+U (U = 2.4 eV on Ni)", "starting_structure": "a calculated one from the Alexandria database"}, "ground_state": {"method": "r²SCAN+U", "program": "our DFT code", "energy_above_hull_meV_per_atom": 97, "magnetic_order": "ferromagnetic"}, "run_times": {"this_property": ["Our DFT code, r²SCAN+U single point with Bader charges (10 atoms, 392 k-points, spin-polarised): 43 s on 16 vCPUs (Intel Xeon)."]}}